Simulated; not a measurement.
{"formula": "HfZrRh2Sb2", "space_group": "R3m", "property": "Pockels effect", "method": {"name": "r²SCAN perturbation theory for χ⁽²⁾, the Raman tensors, the Born charges and the vibrations at Γ, in a clamped cell at 0 K and at low optical frequency", "program": "The DFT code, with our own scripts for combining those by Veithen, Gonze and Ghosez's formula", "known_error": "In our tests on three crystals whose gaps in r²SCAN are under 1.5 eV, CdSe's r was 0.9 times the measured one, GaAs's 1.4 times, and CuCl's had the wrong sign."}, "notes": ["r is in Voigt's notation, with x along a and z along c. Symmetry gives the entries that aren't listed, and all change sign in the inverted crystal.", "Each largest value is over all polarisations of the light and directions of the field. The field's sense, which isn't given, is the one that makes r positive, and its parts' signs follow that.", "A field E changes the refractive index n by −n³rE/2.", "The values leave out spin–orbit coupling.", "The remaining notes are on the crystal's structure and ground state.", "The gap in r²SCAN is typically 20 to 30% too narrow, by our tests."], "values": {"largest_r_pm_per_V": 0.28, "largest_n3r_pm_per_V": 16.3, "largest_n3r_over_the_permittivity_along_the_field_pm_per_V": 0.77, "of_the_largest_r": {"light_polarised": "at θ = 71° from z and φ = −30° from x", "field": "at θ = 69° from z and φ = −30° from x", "electrons_part_pm_per_V": -1.11, "ions_part_pm_per_V": 1.39, "clamped_permittivity_along_the_field": 21.2, "vibrations_that_give_most": [{"frequency_cm-1": 207, "part_pm_per_V": 0.76, "kinetic_energy": "53% on Rh and 40% on Zr"}, {"frequency_cm-1": 197, "part_pm_per_V": 0.36, "kinetic_energy": "63% on Rh and 31% on Sb"}]}, "r_pm_per_V": {"r33": -0.26, "r22": 0.2, "r13": 0.15, "r51": 0.14}, "electrons_parts_pm_per_V": {"r33": 1.13, "r22": -0.78, "r13": -0.55, "r51": -0.55}, "ions_parts_pm_per_V": {"r33": -1.39, "r22": 0.98, "r13": 0.7, "r51": 0.7}, "refractive_indices_for_light_polarised": {"across c": 3.854, "along c": 3.851}}, "structure": {"cell": {"a": 4.441, "c": 21.761}, "sites": [["Hf", "3a", 0, 0, 0], ["Zr", "3a", 0, 0, 0.4999], ["Rh", "3a", 0, 0, 0.1245], ["Rh", "3a", 0, 0, 0.6254], ["Sb", "3a", 0, 0, 0.2504], ["Sb", "3a", 0, 0, 0.7496]], "relaxed_in": "r²SCAN", "starting_structure": "a calculated one from the Alexandria database"}, "ground_state": {"method": "r²SCAN", "program": "dft", "energy_above_hull_meV_per_atom": 0, "magnetic_order": "none"}, "notes_on_the_results": {"notes": ["The electrons' response keeps r²SCAN's own gap, which is about 1.3 eV on its k-mesh, though a mesh can miss the band edges. The cell is clamped, as above its acoustic resonances, so the part that a piezoelectric strain adds is left out.", "The product n³r is largest for about the same light and field as r.", "The ratio of n³r to the clamped permittivity along the field is largest for about the same light and field as r."]}, "run_times": {"this_property": ["r²SCAN DFPT Raman tensors and χ⁽²⁾ with their ground state (6 atoms, 5×5×5 k-mesh, 9×9×9 k-mesh for the density and further k-points of its own for the field's response): 2.4 min on 16 vCPUs (AMD EPYC).", "r²SCAN DFPT Γ-point phonons, permittivity and Born charges with their ground state (6 atoms, 108 k-points, further k-points of its own for the field's response): 83 s on 4 vCPUs (Intel Xeon).", "Together these used 44 vCPU-minutes."]}}